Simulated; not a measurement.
{"formula": "Sn2GeF6", "space_group": "P-1", "property": "orbital make-up of the electronic states", "method": {"name": "r²SCAN, with Löwdin's projections of the states", "program": "our DFT code", "known_error": "In our tests on 61 crystals, our DFT code and VASP agreed within 0.05 eV on a centre and 1 point on a share nine times in ten, but another choice of orbitals often changes a share by 10 to 60% of itself, and typically moves a centre by 0.1 eV, or by 0.3 for an early metal's d and 0.7 for a metal's p."}, "notes": ["Our DFT code projects the states on free atoms' orbitals, made orthogonal by Löwdin's method, and our own script averages over energy, so counts and shares are approximate.", "A shell's centre is the mean energy of the middle 80% of its filled states, over all its element's atoms, and its marks are the means around their 10% and 90% points. Its count includes its share of the bonds, so a formally empty shell has one too.", "What a shell has below the lowest energy that is counted, as in the 2s bands of N, O and F, is left out, so its count can be short.", "Energies are from the valence-band top, and states are counted down to −12 eV, or −17 for Sn 5s and Ge 4s. A shell may have gaps between its marks, so its centre is a mean and needn't be a level. Weight in a distant band can pull a mark far out, and the centre too.", "The shares of the highest filled and the lowest empty state are means over any states that are degenerate with them. Those within 0.3 eV can differ, since a flatter band nearby can outweigh that state.", "The rest of the states lies in shells that aren't named, such as most elements' outer s, or in no orbital, as between the atoms.", "These states are calculated without spin–orbit coupling, which would split Sn 5p.", "The remaining notes are on the crystal's structure and ground state.", "The gap of a halide in r²SCAN is typically 25 to 35% too narrow, by our tests."], "structure": {"cell": {"a": 6.992, "b": 7.176, "c": 7.226, "alpha": 86.64, "beta": 85.49, "gamma": 62.11}, "sites": [["Sn", "2i", 0.0809, 0.0355, 0.2592], ["Sn", "2i", 0.4148, 0.3654, 0.2692], ["Ge", "2i", 0.2606, 0.2751, 0.8008], ["F", "2i", 0.1266, 0.3499, 0.2736], ["F", "2i", 0.1751, 1.0119, 0.5245], ["F", "2i", 0.2286, 0.6901, 0.2856], ["F", "2i", 0.3252, 0.442, 0.9493], ["F", "2i", 0.3317, 0.3984, 0.5909], ["F", "2i", 0.4404, 0.9372, 0.1949]], "relaxed_in": "r²SCAN", "starting_structure": "a calculated one from the Alexandria database"}, "values": {"filled_shells": {"Sn 5s": {"electrons_per_atom": 1.7, "centre_eV": -3.28, "lower_mark_eV": -7.7, "upper_mark_eV": -0.4}, "Sn 5p": {"electrons_per_atom": 0.9, "centre_eV": -3.44, "lower_mark_eV": -6.0, "upper_mark_eV": -0.5}, "Ge 4s": {"electrons_per_atom": 1.6, "centre_eV": -4.28, "lower_mark_eV": -8.7, "upper_mark_eV": -0.7}, "Ge 4p": {"electrons_per_atom": 1.0, "centre_eV": -3.66, "lower_mark_eV": -6.1, "upper_mark_eV": -0.7}, "F 2p": {"electrons_per_atom": 5.6, "centre_eV": -4.33, "lower_mark_eV": -6.6, "upper_mark_eV": -2.8}}, "shares_within_0.3_eV_of_the_valence_band_top_percent": {"Sn 5s": 48, "F 2p": 28, "Sn 5p": 15, "Ge 4s": 4, "Ge 4p": 3, "the rest": 1}, "shares_within_0.3_eV_of_the_conduction_band_bottom_percent": {"Sn 5p": 53, "Ge 4p": 23, "F 2p": 8, "Sn 5s": 3, "Ge 4s": 1, "the rest": 12}, "shares_of_the_highest_filled_state_percent": {"Sn 5s": 46, "F 2p": 27, "Sn 5p": 15, "Ge 4s": 6, "Ge 4p": 4, "the rest": 1}, "shares_of_the_lowest_empty_state_percent": {"Sn 5p": 53, "Ge 4p": 22, "F 2p": 8, "Sn 5s": 4, "Ge 4s": 1, "the rest": 13}}, "ground_state": {"method": "r²SCAN", "program": "our DFT code", "energy_above_hull_meV_per_atom": 34, "magnetic_order": "none"}, "run_times": {"this_property": ["Our DFT code, r²SCAN single point with density of states (18 atoms, 4×4×4 k-mesh, 648-point k-mesh for the density of states): 56 s on 16 vCPUs (AMD EPYC)."]}}